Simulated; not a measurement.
{"formula": "Rh4PdPt5", "space_group": "P4/mmm", "property": "magnetic ground state among collinear orders", "method": {"name": "r²SCAN", "program": "dft", "known_error": "On metals with no moment on V to Ni or in an f shell in our tests, it told rightly whether a magnet has a net moment or is an antiferromagnet in 4 of 7, gave moments to 7 of 18 that have no magnetic order, and made weak magnets' moments several times too large. Its competing phases and elements may have used any of our builds. Put on one zero, their energies agreed within 0.13 meV per atom in nine of ten, but about one magnetic run in fifty ended in another state."}, "notes": ["The moments are spins alone, and a site's is that within a sphere whose radius is about 0.4 of its atom's shortest bond.", "A label such as Rh1 counts that element's sites, in the structure's order.", "The values with spin–orbit coupling rest on a further run, with no atom moved and the spins started along c. All the others leave it out.", "The magnetic orders were compared without spin–orbit coupling, which is strong on Rh, and can change which is lowest.", "r²SCAN can give a metal moments that are too large, or that the real one lacks, and can choose the wrong order."], "caution": "Some of these results are doubtful; see the notes after them.", "values": {"magnetic_order": "ferrimagnetic", "kind_of_order_is_decided_in_this_method": false, "net_moment_μB_per_formula_unit": 0.93, "magnetisation_T": 0.074, "site_moments_μB": {"Rh1": 0.77, "Rh2": -0.63, "Pd": 0.32, "Pt1": -0.4, "Pt2": 0.37}, "spin_polarisation_at_fermi_level_percent": -1, "with_spin_orbit": {"sizes_of_spin_moments_μB": {"Rh": {"from": 0.24, "to": 0.57}, "Pd": 0.24, "Pt": {"from": 0.07, "to": 0.25}}, "net_spin_moment_μB_per_formula_unit": 1.35}, "without_it_on_the_same_k_points": {"sizes_of_spin_moments_μB": {"Rh": {"from": 0.57, "to": 0.74}, "Pd": 0.3, "Pt": {"from": 0.02, "to": 0.35}}, "net_spin_moment_μB_per_formula_unit": 0.98}, "list_of_orders": [{"order": "the ground state's order (spins opposed in all of the Rh1–Rh2 pairs at 3.87 Å and none of the Rh2–Rh2 pairs at 3.91 Å)", "energy_meV_per_magnetic_atom": 0}, {"order": "spins opposed in all of the Rh1–Rh2 pairs at 3.87 Å and all of the Rh2–Rh2 pairs at 3.91 Å (no moment on Pd and 0.3 μB on only 2/3 of the Pt)", "energy_meV_per_magnetic_atom": 3.7}, {"order": "no moments", "energy_meV_per_magnetic_atom": 13.4}]}, "structure": {"cell": {"a": 2.742, "c": 19.541}, "sites": [["Rh", "2g", 0, 0, 0.2018], ["Rh", "2g", 0, 0, 0.3999], ["Pd", "1a", 0, 0, 0], ["Pt", "1d", 0.5, 0.5, 0.5], ["Pt", "2h", 0.5, 0.5, 0.1036], ["Pt", "2h", 0.5, 0.5, 0.3009]], "relaxed_in": "r²SCAN", "starting_structure": "a calculated one from the Alexandria database"}, "ground_state": {"method": "r²SCAN", "program": "dft", "energy_above_hull_meV_per_atom": 3}, "notes_on_the_results": {"notes": ["By their coarse meshes of k-points, the list's energies can be several meV off.", "The polarisation is averaged over about 0.1 eV, and is negative since it favours the minority spin.", "The magnetic order is undecided, since the lowest states are too close to rank with confidence. One of them has opposed spins and no net moment, and the values are for another. Spins are parallel out to 2.75 Å, and opposed in all of the Rh1–Rh2 pairs at 3.87 Å and in none of the Pt1–Pt1 pairs at 3.88 Å. That leaves out the Pt atoms with smaller moments.", "This is the lowest state found from 71 collinear starts. The list's distances and energies, per magnetic atom, are from rougher runs with fewer k-points, on the structure relaxed from parallel spins. Some spins of a parallel start turned over by themselves, so there is no relaxed parallel state to compare with. The atoms that count as magnetic here are all of the Rh and 1/5 of the Pt."]}}